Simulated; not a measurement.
{"formula": "MgRhPt2", "space_group": "P4/mmm", "property": "plasma frequency and Fermi velocity", "method": {"name": "r²SCAN", "program": "The DFT code and BoltzTraP2 26.3.1", "known_error": "In our tests on 28 metals, its plasma frequencies missed the measured ones by 13% in the median and were mostly too high, most of all in the magnets Fe and FeSn, at 1.7 and 2.6 times the measured."}, "notes": ["BoltzTraP2 interpolated the bands from 765 irreducible k-points. The sums over the Fermi surface are at 300 K, without spin–orbit coupling. The plasma frequency is Drude's, unscreened. All electrons are taken to have one mean free path λ, which isn't calculated. Correlations that make electrons heavier are left out."], "structure": {"cell": {"a": 3.886, "c": 3.931}, "sites": [["Mg", "1a", 0, 0, 0], ["Rh", "1c", 0.5, 0.5, 0], ["Pt", "2e", 0, 0.5, 0.5]], "relaxed_in": "r²SCAN", "starting_structure": "a calculated one from the Alexandria database"}, "values": {"plasma_frequency_eV": 6.29, "rms_fermi_velocity_1e5_m_per_s": 5.88, "resistivity_times_mean_free_path_1e-16_ohm_m2": 7.93, "lowest_plasma_frequency_eV": 5.86, "highest_plasma_frequency_eV": 6.5, "resistivity_times_mean_free_path_along_best_axis_1e-16_ohm_m2": 7.68, "resistivity_times_mean_free_path_along_worst_axis_1e-16_ohm_m2": 8.49}, "ground_state": {"method": "r²SCAN", "program": "dft", "energy_above_hull_meV_per_atom": 27, "magnetic_order": "none"}, "notes_on_the_results": {"notes": ["The plasma frequency is 6.50 eV in the ab plane and 5.86 along c, with a root mean square of 6.29. On their own k-mesh, these sums have 0.65 states per eV and atom at the Fermi level.", "The resistivity times λ is 7.68 × 10⁻¹⁶ Ω m² in the ab plane and 8.49 along c, with a harmonic mean of 7.93."]}, "run_times": {"this_property": ["r²SCAN single point with band energies, 5 runs (4 atoms, 686 k-points): from 11 s (bands at 128 k-points) to 21 s (bands at 765 k-points) on 4 vCPUs (Intel Xeon), summing to 84 s.", "BoltzTraP2, band interpolation and Boltzmann transport, 3 runs (4 atoms, 6 bands): from 7 s (128 irreducible k-points) to 18 s (765 irreducible k-points) on 4 vCPUs (AMD EPYC), summing to 34 s.", "Together these used 7.9 vCPU-minutes."]}}